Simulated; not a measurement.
{"formula": "Lu3NbO7", "space_group": "P-1", "property": "large polarons", "method": {"name": "r²SCAN, by Fröhlich's model and Feynman's solution of it, from the band masses, the Born charges and the vibrations at Γ", "program": "dft", "known_error": "In our tests on six simple semiconductors and halides, the electrons' coupling lay within 20% of the value that follows from measurements in five (listed by Devreese, arXiv:cond-mat/0004497) and was half of it in CuCl (whose measured phonon we took from memory), and holes, edges of d or f bands and compounds of Pb, Bi or Po weren't tested."}, "notes": ["r²SCAN puts lutetium's filled 4f level too high, which may make the holes too heavy. In our tests on 66 wide-gap oxides of Lu, their conductivity mass in r²SCAN was typically 1.5 times that on HSE06's bands, and in 20 it was over twice that.", "Masses are in electron masses, at the polar phonons' energy from each band edge, and α is the Fröhlich coupling. The model leaves out short-range forces, which can trap a carrier whatever its α.", "Here k is in the reciprocal vectors of the cell that is given.", "The remaining notes are on the crystal's structure and ground state.", "In a wide-gap oxide of Ti, V, Nb, Ta, Mo or W, the gap in r²SCAN is typically 0 to 15% below the measured edge of absorption, by our tests."], "values": {"electron_frohlich_coupling": 5.17, "electron_polaron_binding_meV": 355, "electron_polaron_mass_m_e": null, "hole_frohlich_coupling": 4.33, "hole_polaron_binding_meV": 293, "hole_polaron_mass_m_e": null, "mean_longitudinal_polar_phonon_meV": 63}, "structure": {"cell": {"a": 6.228, "b": 6.35, "c": 7.438, "alpha": 73.33, "beta": 89.55, "gamma": 82.2}, "sites": [["Lu", "2i", 0.2651, 0.4609, 0.3851], ["Lu", "2i", 0.2675, 0.4527, 0.8953], ["Lu", "2i", 0.4539, 0.993, 0.749], ["Nb", "1a", 0, 0, 0], ["Nb", "1b", 0, 0, 0.5], ["O", "2i", 0.0729, 0.6614, 0.1104], ["O", "2i", 0.0789, 0.6765, 0.5447], ["O", "2i", 0.0963, 0.9482, 0.7641], ["O", "2i", 0.2937, 0.0687, 0.0204], ["O", "2i", 0.2948, 0.0742, 0.4467], ["O", "2i", 0.4441, 0.3463, 0.6661], ["O", "2i", 0.4632, 0.36, 0.1592]], "relaxed_in": "r²SCAN", "starting_structure": "a guess, made by putting other elements into another crystal's structure, and relaxing or resizing it with learned potentials"}, "ground_state": {"method": "r²SCAN", "program": "dft", "energy_above_hull_meV_per_atom": 27, "magnetic_order": "none"}, "notes_on_the_results": {"notes": ["ε∞ is 4.57 and ε₀ is 49.6, and 1/ε∞ − 1/ε₀, as a mean over directions, is 0.197. The longitudinal polar modes that screen most lie between 28 and 92 meV. One mean stands for them only roughly.", "Electrons, at the zone-boundary point k = (0.5, 0, 0): the conductivity mass is 2.5, and α uses ⟨√m⟩² = 3.0. Summed over the polar modes, α is 5.17, and with a mean phonon of 63 meV the length √(ħ/2mω) is 4.5 Å. The polaron is bound by 355 meV, and its mass is 20. With the band's anisotropy, the coupling adds to the polaron's mass, to first order, as α = 7.07 would in a round band. By direction and band, the masses run from about 1.1 to 35 or more, so one mass stands for them only roughly. The polaron's mass counts as no value, since at so strong a coupling it rises steeply with any error in α, and the carrier may trap itself. Many carriers would lie further from the edge than the band was followed, so the conductivity mass and the polaron's mass are rough. At Γ the conduction bands are within 0.03 eV of this edge, which a parabola with that conductivity mass wouldn't be, so the electrons' values are rough.", "Holes, at Γ: the conductivity mass is 2.2, and α uses ⟨√m⟩² = 2.1. Summed over the polar modes, α is 4.33, and with a mean phonon of 64 meV the length √(ħ/2mω) is 5.4 Å. The polaron is bound by 293 meV, and its mass is 9.0. With the band's anisotropy, the coupling adds to the polaron's mass, to first order, as α = 5.85 would in a round band. By direction and band, the masses run from about 0.63 to 6.6 or more, so one mass stands for them only roughly. The polaron's mass counts as no value, since at so strong a coupling it rises steeply with any error in α, and the carrier may trap itself. Another valley at a point near k = (0.47, 0.19, −0.18), 0.06 eV further from the gap, is left out.", "Each band within 0.12 eV of an edge is calculated out to 0.4 Å⁻¹ from it, and interpolated smoothly between the calculated directions. The conductivity mass is from the carriers' mean squared speed in those bands, by Boltzmann's weights. Their kT is set to two fifths of the phonons' energy, so that a parabolic band's current would be carried at that energy.", "For the coupling and the range of masses, a band is taken as a parabola in each direction, which understates α and the polaron's mass where it flattens further out. Where it doesn't reach the phonons' energy, the parabola is fitted where it comes nearest to that, and is rough. In the coupling, a split-off band counts by its Boltzmann factor at 300 K, or is left out if it's over 0.04 eV away and flat in some direction. A polaron's mass is the conductivity mass times the factor that Feynman's whole solution gives for the ellipsoid that best fits its band."]}, "run_times": {"this_property": ["r²SCAN DFPT Γ-point phonons, permittivity and Born charges with their ground state (22 atoms, 36 k-points, further k-points of its own for the field's response): 2.0 min on 16 vCPUs (AMD EPYC).", "r²SCAN DFPT Γ-point phonons with their ground state (22 atoms, 144 k-points): 3.9 min on 16 vCPUs (AMD EPYC).", "r²SCAN single point with band energies, 5 runs (22 atoms, 36 k-points): from 9 s (bands at 15 k-points) to 37 s (bands at 189 k-points) on 16 vCPUs (AMD EPYC), summing to 92 s.", "Together these used 2.0 vCPU-hours."]}}